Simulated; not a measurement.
{"formula": "FeS2", "space_group": "Pnnm", "property": "point defect", "of": {"defect": "F on S's site"}, "method": {"name": "HSE06 supercell at one k-point, with the atoms held where r²SCAN left them after a search in PBEsol, and corrected for its size", "program": "VASP 6.6.1, with our DFT code for the band gap and the permittivities, our DFT code for the step to the valence-band top, and pydefect 0.10.1 for the correction", "known_error": "Twenty donors' levels were 0.13 eV from measured ones on average, but the eight deeper than 0.1 eV were 0.3 off and the worst 1.2. Any check of this hybrid's levels against measurement, here or in the notes, used r²SCAN's step from the supercell's highest filled level to the valence-band top. None was repeated with the hybrid's own step, which is used here. That step is calculated in our DFT code, and is taken to be the same in VASP."}, "notes": ["Charges from +1 to −3 were calculated, in a supercell of 60 atoms whose images lie 9.7 Å apart. There, at one mean-value k-point, away from Γ, VASP relaxed 21 defect structures with PBEsol, and then, with r²SCAN, the best at each charge that the defect held. A relaxation stops, often at its first step in the second functional, once it is predicted to gain under 4 meV more in the first or 8 meV in the second, and that gain is counted. One that runs out of steps may have up to 50 meV left. The size correction (after Kumagai and Oba) uses a static permittivity of 16 to 20 by axis.", "Only the nearest neighbours are listed, so longer bonds may be left out.", "HSE06 may make the gap of a non-magnetic compound of Fe far too wide, as it does pyrite's by over 1 eV, so levels may lie nearer one edge or both than is given.", "The remaining notes are on the crystal's structure and ground state.", "The gap in r²SCAN is typically 20 to 30% too narrow, by our tests."], "caution": "Some of these results are doubtful; see the notes after them.", "values": {"host_band_gap_eV": 2.24, "stable_charges": [1, 0, -1], "transition_levels": [{"charges": "+1/0", "above_valence_band_eV": 0.38, "below_conduction_band_eV": 1.85}, {"charges": "0/-1", "above_valence_band_eV": 1.44, "below_conduction_band_eV": 0.8}]}, "structure": {"cell": {"a": 4.431, "b": 5.401, "c": 3.379}, "sites": [["Fe", "2a", 0, 0, 0], ["S", "4g", 0.201, 0.3778, 0]], "relaxed_in": "r²SCAN", "starting_structure": "a measured one from the Crystallography Open Database"}, "ground_state": {"method": "r²SCAN", "program": "our DFT code", "energy_above_hull_meV_per_atom": 0, "magnetic_order": "none"}, "notes_on_the_results": {"notes": ["VASP then ran HSE06 on five of the defect's structures and on the perfect cell, with the atoms held. Those are the states that were stable in r²SCAN or might become so, and the hybrid hasn't tested any other charge. The valence-band top is the perfect cell's highest level, moved by HSE06's own step from its k-point to the true top, and the gap of 2.2 eV is HSE06's by our DFT code. The step from the perfect cell's highest filled level to the valence-band top is 0.39 eV, by two HSE06 runs in our DFT code on r²SCAN's structures: the perfect supercell at its one k-point, and the crystal's own cell on a k-mesh. Having only one k-point shifts that level, usually downwards through the exact exchange, and counting the step from it cancels that error.", "As the Fermi level rises through the gap, the defect's charge goes from +1 to 0, then −1. (+1/0) lies 0.38 eV above the valence-band top and 1.85 eV below the conduction-band bottom. (0/−1) lies 1.44 eV above the valence-band top and 0.80 eV below the conduction-band bottom.", "Counting from the valence-band top, the study from r²SCAN's energies, in the same gap, has (+1/0) at 0.77 eV; (0/−1) at 1.39 eV.", "At a charge of +1, it has 3 Fe at 2.12 to 2.27 Å, where S had 1 S at 2.22 Å and 3 Fe at 2.24 Å (of which 1 S is now 2.59 Å away). At a charge of 0, with one unpaired electron and 87% of the atoms' spin on one S and three Fe, it has 3 Fe at 2.12 to 2.23 Å, where S had 1 S at 2.22 Å and 3 Fe at 2.24 Å (of which 1 S is now 2.64 Å away), and lies 0.3 Å off the site. At a charge of −1, it has 3 Fe at 2.11 to 2.21 Å, where S had 1 S at 2.22 Å and 3 Fe at 2.24 Å (of which 1 S is now 2.67 Å away), and lies 0.4 Å off the site.", "In HSE06 some of the charge is in a band at a charge of −2, so that state is left out.", "At a charge of +1, HSE06 leaves a force of 1.0 eV/Å, net of any in the perfect cell, on an atom, so that state might gain up to some tenths of an eV by relaxing."]}, "run_times": {"this_property": ["Our DFT code, r²SCAN single point (6 atoms, 120 k-points): 3 s on 4 vCPUs (Intel Xeon 6975P-C).", "Our DFT code, HSE06 single point with band energies (6 atoms, 250 k-points, bands at 10 k-points): 1.9 min on 16 vCPUs (Intel Xeon).", "Our DFT code, r²SCAN single point with band energies (6 atoms, 324 k-points, bands at 4 k-points): 12 s on 4 vCPUs (AMD EPYC 7R43).", "Our DFT code, r²SCAN DFPT Γ-point phonons, permittivity and Born charges with their ground state (6 atoms, 200 k-points, further k-points of its own for the field's response): 47 s on 4 vCPUs (Intel Xeon Platinum 8275CL).", "pydefect, finite-size charge corrections, 27 runs: 2 to 4 s each on 4 vCPUs, summing to 65 s.", "Our DFT code, HSE06 single point of the perfect supercell for the step to the valence-band top (60 atoms, 1 k-point): 15 s on 16 vCPUs (Intel Xeon).", "Our DFT code, HSE06 single point with band edges for the step to the valence-band top (6 atoms, 240 k-points): 13 s on 16 vCPUs (Intel Xeon).", "Its runs, timed or not, include those on the perfect crystal, and the semilocal search for the defect's structures."]}}